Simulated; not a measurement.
{"formula": "Sc2IrZn", "space_group": "P4/mmm", "property": "Mössbauer parameters", "of": {"nucleus": "193Ir"}, "method": {"name": "r²SCAN", "program": "dft", "known_error": "These runs use's own PAW data, which differ from the ground state's."}, "notes": ["Spin–orbit coupling is left out, which can move the gradients at and beside Ir. In our tests it moved some heavy elements' by next to nothing, and Bi's in Bi₂Se₃ by over half."], "values": {"sites": {"Ir": {"isomer_shift_mm_per_s": 1.34, "quadrupole_splitting_mm_per_s": -1.07, "Vzz_1e21_V_per_m2": -6.92, "asymmetry": 0, "Vzz_axis": "along c"}}}, "structure": {"cell": {"a": 3.21, "c": 6.779}, "sites": [["Sc", "2g", 0, 0, 0.2396], ["Ir", "1c", 0.5, 0.5, 0], ["Zn", "1d", 0.5, 0.5, 0.5]], "relaxed_in": "r²SCAN", "starting_structure": "a calculated one from the Open Quantum Materials Database"}, "ground_state": {"method": "r²SCAN", "program": "dft", "energy_above_hull_meV_per_atom": 7, "magnetic_order": "none"}, "notes_on_the_results": {"notes": ["The parameters are for atoms at rest. Velocities are for the γ ray of 73 keV. The splitting has the sign of eQVzz, for the ground level's tabulated quadrupole moment Q of +751 mb (Stone, IAEA, INDC(NDS)-0833, 2021).", "By Löwdin's projections in the DFT code, Ir's d orbitals hold 8.11 electrons, and dxy + dx²−y² − (dxz + dyz)/2 − dz² is −0.07, with z along the axis of Vzz. These counts move charge from anions to cations, so they compare only between sites with like neighbours, and to about 0.03 electron. A positive imbalance makes Vzz more positive, but uneven p orbitals, which aren't counted, often outweigh it.", "The isomer shift is against Ir metal, from the density at the nucleus by a straight line that is fitted to the measured shifts of 7 sites. So few sites make the known error itself unsure, and five of them are complex ions, which we calculated in salts of our own choice."]}, "run_times": {"this_property": ["r²SCAN single point with electric field gradients (4 atoms, 14,256 k-points): 49 s on 4 vCPUs (Intel Xeon).", "r²SCAN single point with electric field gradients on a coarser k-mesh as a check (4 atoms, 5,408 k-points): 25 s on 4 vCPUs (Intel Xeon).", "r²SCAN single point (4 atoms, 3,072 k-points): 16 s on 4 vCPUs (AMD EPYC).", "Together these used 6.0 vCPU-minutes."]}}